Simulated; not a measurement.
{"material": "amorphous Al₃O₃N", "defect": "interstitial N", "method": "These results are calculated by density functional theory, in the hybrid HSE06 unless a key names another functional. The film is modelled by 6 periodic cells, with no surface, which were chosen from 12 for a low energy and a wide gap. First the learned potential PET-MAD-S 1.6 quenched them from the melt at about 60 K/ps, with springs to keep hot anions from pairing. r²SCAN then aged each by keeping whichever of over 100 local disturbances lowered it, and r²SCAN+rVV10 relaxed it to zero stress. Plain r²SCAN then relaxed its atoms once more. Each site is a random hollow of a cell. The film only relaxes about the defect, and isn't melted or annealed with it. The search can move the defect by a bond or more, and to another place at each charge. Our plane-wave PAW DFT code relaxed each charge at fixed volume and spin, first in r²SCAN (500 eV) from distorted starts and from the neighbouring charges' structures, and then in HSE06 (450 eV) from the best of those, at the k-point (¼, ¼, ¼), with Γ too for the band edges. Spin–orbit coupling and zero-point motion are left out. Charged cells have Kumagai and Oba's correction, and vertical levels that of Gake et al., both in our own code, with the film's dielectric constants from perturbation theory in r²SCAN, at Γ in one to three of its cells.", "known_error": "In our tests, mostly on vacancies, H and main-group guests in oxides and nitrides, a site's thermodynamic level in HSE06 moved by 0.05 eV in VASP at the same structures (root mean square), by 0.2 in a cell four times as large, and by 0.2 with 60% more starts, which moved a mean of six sites by 0.1. Most hardly moved, and a few by 1 eV or more. Those starts moved HSE06's vertical levels by 0.4 eV, and formation energies in both HSE06 and r²SCAN by 0.2, apart from two sites in Si₃N₄. Where we compared them, HSE06's gaps of such cells lay from about 1.5 eV under measured ones (SiO₂ and AlN) to about 1 over (Nb₂O₅), so whether a level near an edge is in a real film's gap isn't settled.", "check_against_measurements": "We found no measured level of an identified defect in an amorphous nitride. In HSE06, eleven vertical levels in amorphous oxides were 0.9 eV from measured absorption, photoemission and detrapping energies (root mean square), which misses our bar of 0.6, though an absorption also has the attraction that these leave out. The error in a change was 1.2 eV, against 2.1 for predicting none. HSE06's thermodynamic levels in two silicate glasses failed against redox potentials in melts: under 80% of pairs were in order, and changes were worse than predicting none. A melt compensates each charge and these cells don't, and the errors follow the defect's charge, by about 1 eV for each unit.", "definitions": "A level is the Fermi level at which two relaxed charges are equal in energy, whatever barrier lies between them. A vertical level keeps the atoms of its first charge, and has no attraction between electron and hole. Each method's edges are its own highest filled and lowest empty levels of the same cell with nothing added. They can be tail states, and they and the film's own traps can lie on the miscoordinated atoms that a fast quench leaves. U is the level at which a charge gains an electron less that at which it loses one. It is given only at sites where every carrier is on or beside the defect, so its mean needn't be the difference of the mean levels. A carrier counts as spread if under about half of it lies in a sphere of 15 atoms' volume. So small a cell can't hold a shallow, hydrogen-like state. A state with no unpaired electron is spin-restricted. Each method has its own state of each charge, which is the lowest that it found, except that one with a spread carrier has to be 0.7 eV lower to count, and one with a carrier trapped elsewhere 0.5 eV. Charges that weren't tried can be lower, as the film itself can trap further carriers. A bond is any contact within 0.45 Å of the covalent radii's sum that no third atom bridges at over 80°. Formation energies have the Fermi level at the method's own valence edge, and exchange atoms with N₂ molecules. They leave out what the glass itself gained, where undoing the defect shows a gain. An atom's spin or share is that in its Voronoi cell.", "charges_tried": ["+1", "0", "−1", "−2", "−3"], "site": "2 of 6", "place_angstrom": [7.12, 1.78, 7.38], "the_host_cells_atoms_by_number_of_bonds_in_r2scan": {"Al": {"4": 33, "5": 14, "6": 1}, "N": {"4": 16}, "O": {"2": 1, "3": 46, "4": 1}}, "structure_before_relaxing_made_from_the_r2scan_host": {"lattice_angstrom": [[10.83, -0.021, -0.147], [-0.018, 10.621, 0.015], [-0.146, 0.015, 10.441]], "positions_angstrom": {"Al1": [10.69, 5.09, 6.1], "Al2": [5.33, 10.4, 3.78], "Al3": [3.83, 0.73, 1.38], "Al4": [0.95, 2.64, 6.53], "Al5": [10.08, 8.61, 6.7], "Al6": [8.13, 3.46, 7.27], "Al7": [7.91, 5.09, 4.01], "Al8": [6.47, 2.72, 2.48], "Al9": [2.58, 6.71, 5.22], "Al10": [0.28, -0.1, 8.35], "Al11": [0.52, 5.83, 0.44], "Al12": [1.4, 1.16, 0.45], "Al13": [2.4, 9.8, 6.02], "Al14": [5.52, 9.74, 6.76], "Al15": [6.26, 5.84, 8.37], "Al16": [10.57, 10.01, 4.4], "Al17": [7.61, 9.39, 5.25], "Al18": [5.13, 4.28, 5.08], "Al19": [6.81, 8.02, 2.64], "Al20": [9.78, 3.62, 1.84], "Al21": [5.9, 6.08, 0.78], "Al22": [2.0, 3.89, 9.03], "Al23": [5.61, 6.8, 5.37], "Al24": [7.56, 3.8, 10.16], "Al25": [9.07, 10.27, 0.11], "Al26": [6.55, 1.73, 5.51], "Al27": [9.34, 2.59, 4.32], "Al28": [3.84, 0.28, 8.81], "Al29": [3.45, 6.28, -0.08], "Al30": [4.07, 6.45, 3.14], "Al31": [4.03, 7.61, 7.81], "Al32": [8.48, 0.0, 2.88], "Al33": [1.47, 7.63, 7.89], "Al34": [8.14, 0.36, 7.85], "Al35": [9.42, 7.2, 4.07], "Al36": [9.36, 6.21, 8.26], "Al37": [2.45, 9.14, 3.05], "Al38": [1.61, 2.55, 3.37], "Al39": [6.6, 0.96, -0.03], "Al40": [2.16, 9.0, 0.1], "Al41": [8.26, 7.08, 0.03], "Al42": [3.68, 1.49, 5.9], "Al43": [1.11, 5.94, 3.24], "Al44": [5.14, 3.01, 8.13], "Al45": [5.31, 8.86, -0.07], "Al46": [10.78, 8.47, 1.59], "Al47": [10.2, 2.21, 9.25], "Al48": [3.98, 3.88, 2.24], "N49": [4.31, 5.56, 1.53], "N50": [4.08, 5.74, 4.91], "N51": [10.48, 0.5, 9.99], "N52": [4.77, 9.23, 8.45], "N53": [2.74, 0.24, 10.27], "N54": [6.61, 7.81, 0.82], "N55": [2.71, 8.03, 6.5], "N56": [2.49, 7.31, 3.38], "N57": [9.31, 8.7, 5.09], "N58": [7.06, 0.17, 6.4], "N59": [6.74, 4.03, 8.42], "N60": [4.36, 10.44, 5.41], "N61": [8.26, 3.55, 3.0], "N62": [5.06, 2.73, 6.18], "N63": [-0.16, 6.99, 7.38], "N64": [7.04, 9.61, 3.5], "O65": [1.22, 4.16, 7.43], "O66": [0.57, 9.86, 6.54], "O67": [10.7, 7.27, 2.91], "O68": [7.95, 6.73, 3.15], "O69": [5.43, 3.91, 3.37], "O70": [5.04, 6.16, 9.61], "O71": [2.9, 0.61, 7.28], "O72": [1.05, 7.47, 0.61], "O73": [1.55, 9.93, 4.37], "O74": [9.31, 0.78, 4.34], "O75": [8.66, 2.04, 8.21], "O76": [3.65, 3.57, 8.73], "O77": [5.44, 7.45, 3.58], "O78": [5.31, 1.39, 8.89], "O79": [1.87, 5.15, 10.28], "O80": [1.11, 5.73, 5.05], "O81": [7.54, -0.07, 9.43], "O82": [1.16, 2.73, -0.46], "O83": [10.95, 5.01, 1.82], "O84": [4.59, 2.29, 1.76], "O85": [6.26, 1.41, 3.76], "O86": [10.7, 2.56, 2.94], "O87": [9.31, 8.52, 0.47], "O88": [3.93, 10.11, 2.73], "O89": [5.23, 6.51, 7.14], "O90": [6.66, 5.3, 5.25], "O91": [7.48, 5.35, 0.52], "O92": [7.72, 6.85, 8.64], "O93": [2.14, 1.5, 2.04], "O94": [9.98, 9.72, 2.68], "O95": [10.52, 3.32, 5.43], "O96": [9.37, 5.64, 4.89], "O97": [2.41, 4.09, 3.03], "O98": [6.35, 8.34, 5.93], "O99": [9.41, 3.28, 0.08], "O100": [9.66, 6.06, 9.97], "O101": [9.35, 4.68, 7.42], "O102": [9.41, 9.77, 7.85], "O103": [1.44, 9.54, 1.67], "O104": [2.12, 2.13, 5.17], "O105": [2.76, 6.8, 8.72], "O106": [6.78, 2.63, 0.64], "O107": [5.39, 10.5, 0.67], "O108": [8.13, 0.56, 1.3], "O109": [7.92, 2.83, 5.64], "O110": [3.71, 8.1, 0.36], "O111": [0.3, 1.59, 7.77], "O112": [1.25, 9.09, 8.89], "N113": [7.12, 1.78, 7.38]}}, "gap_in_hse06_ev": 4.77, "gap_in_r2scan_ev": 3.84, "levels": [{"charges": "+1/0", "above_valence_edge_in_hse06_ev": 1.69, "below_conduction_edge_in_hse06_ev": 3.08, "above_valence_edge_in_r2scan_ev": 1.02}, {"charges": "0/−1", "above_valence_edge_in_hse06_ev": 2.14, "below_conduction_edge_in_hse06_ev": 2.63, "above_valence_edge_in_r2scan_ev": 1.41}, {"charges": "−1/−2", "above_valence_edge_in_hse06_ev": 4.24, "below_conduction_edge_in_hse06_ev": 0.52, "above_valence_edge_in_r2scan_ev": 3.32}, {"charges": "−2/−3", "above_valence_edge_in_hse06_ev": 3.37, "below_conduction_edge_in_hse06_ev": 1.4, "above_valence_edge_in_r2scan_ev": 2.72}, {"charges": "−1/−3", "above_valence_edge_in_hse06_ev": 3.81, "below_conduction_edge_in_hse06_ev": 0.96, "above_valence_edge_in_r2scan_ev": 3.02}], "vertical_levels": [{"from_charge": "+1", "to_charge": "0", "above_valence_edge_in_hse06_ev": 3.58, "below_conduction_edge_in_hse06_ev": 1.19}, {"from_charge": "0", "to_charge": "+1", "above_valence_edge_in_hse06_ev": -0.21, "below_conduction_edge_in_hse06_ev": 4.97, "notes_on_hse06": ["Here it lies within the valence band."]}, {"from_charge": "0", "to_charge": "−1", "above_valence_edge_in_hse06_ev": 3.67, "below_conduction_edge_in_hse06_ev": 1.1}, {"from_charge": "−1", "to_charge": "0", "above_valence_edge_in_hse06_ev": 0.65, "below_conduction_edge_in_hse06_ev": 4.12}, {"from_charge": "−2", "to_charge": "−1", "above_valence_edge_in_hse06_ev": 1.42, "below_conduction_edge_in_hse06_ev": 3.35}, {"from_charge": "−2", "to_charge": "−3", "above_valence_edge_in_hse06_ev": 5.13, "below_conduction_edge_in_hse06_ev": -0.37, "notes_on_hse06": ["Here it lies within the conduction band."]}, {"from_charge": "−3", "to_charge": "−2", "above_valence_edge_in_hse06_ev": 1.99, "below_conduction_edge_in_hse06_ev": 2.78}], "u_by_charge_in_hse06_ev": {"0": 0.45, "−1": 2.1, "−2": -0.88}, "states_in_hse06": [{"charge": "+1", "unpaired_electrons": 2, "carriers": "on or beside the defect", "lowest_of_the_charges_tried_at_fermi_levels": "below 1.69 eV", "formation_energy_in_hse06_ev": 0.98, "formation_energy_in_r2scan_ev": 1.52, "correction_included_in_hse06_ev": 0.3, "bonds_of_the_added_N": "N at 1.26, Al at 1.97, Al at 1.99 Å", "N_atoms_that_moved_over_1.2_angstrom_and_may_have_moved_the_defect": 1, "new_bonds_between_anions": ["N60–N113 at 1.26 Å"], "atoms_with_most_spin": [{"atom": "N60", "spin": 0.89, "from_the_added_atom_angstrom": 1.3, "bonds": "N at 1.26, Al at 1.91, Al at 2.02 Å"}, {"atom": "N113", "spin": 0.73}], "other_minima": [{"uncorrected_energy_over_this_in_hse06_ev": 0.27, "unpaired_electrons": 0}, {"uncorrected_energy_over_this_in_hse06_ev": 0.3, "unpaired_electrons": 2}], "unpaired_electrons_tried_in_either_method": [0, 2], "starts": {"HSE06": 3, "r²SCAN": 25}, "largest_force_ev_per_angstrom": 0.039, "relaxed_positions_of_atoms_that_moved_over_0.15_angstrom": {"Al2": [5.52, 10.34, 3.46], "Al4": [0.79, 2.7, 6.57], "Al13": [2.2, 9.82, 6.05], "Al14": [5.83, 9.55, 6.94], "Al42": [3.47, 1.76, 6.07], "N60": [3.77, 10.73, 5.17], "N64": [7.16, 9.55, 3.4], "O76": [3.52, 3.36, 8.45], "O98": [6.62, 8.25, 5.97], "O104": [1.98, 2.24, 5.25], "N113": [4.87, -0.53, 5.28]}}, {"charge": "0", "unpaired_electrons": 1, "carriers": "on or beside the defect", "lowest_of_the_charges_tried_at_fermi_levels": "above 1.69 eV and below 2.14 eV", "formation_energy_in_hse06_ev": 2.67, "formation_energy_in_r2scan_ev": 2.54, "bonds_of_the_added_N": "Al at 1.85, Al at 1.87, Al at 1.96, Al at 2.00 Å", "N_atoms_that_moved_over_1.2_angstrom_and_may_have_moved_the_defect": 2, "new_bonds_between_anions": ["N60–N62 at 1.41 Å"], "atoms_with_most_spin": [{"atom": "N62", "spin": 0.61, "from_the_added_atom_angstrom": 2.7, "bonds": "N at 1.41, Al at 1.87, Al at 1.99, Al at 2.27 Å"}, {"atom": "N60", "spin": 0.22, "from_the_added_atom_angstrom": 3.8, "bonds": "N at 1.41, Al at 1.89, Al at 2.00, Al at 2.01 Å"}], "unpaired_electrons_tried_in_either_method": [1, 3], "starts": {"HSE06": 1, "r²SCAN": 29}, "largest_force_ev_per_angstrom": 0.036, "relaxed_positions_of_atoms_that_moved_over_0.15_angstrom": {"Al2": [5.17, 9.61, 3.77], "Al8": [6.66, 2.79, 2.43], "Al14": [5.63, 9.56, 6.87], "Al16": [10.47, 10.06, 4.15], "Al26": [6.51, 1.65, 5.33], "Al32": [8.2, 0.25, 2.93], "Al42": [3.61, 1.74, 5.92], "Al43": [1.03, 6.08, 3.26], "N60": [4.27, 9.82, 5.42], "N61": [8.37, 3.69, 2.95], "N62": [4.6, 0.49, 4.93], "O66": [0.7, 9.79, 6.75], "O71": [3.08, 0.58, 7.19], "O77": [5.34, 7.7, 3.5], "O85": [6.92, 1.49, 3.57], "O88": [3.83, 9.95, 2.68], "O94": [9.8, 9.82, 2.52], "O97": [2.56, 3.99, 3.08], "O98": [6.53, 8.26, 5.96], "N113": [5.1, 2.81, 6.15]}}, {"charge": "−1", "unpaired_electrons": 0, "carriers": "on or beside the defect", "lowest_of_the_charges_tried_at_fermi_levels": "above 2.14 eV and below 3.81 eV", "formation_energy_in_hse06_ev": 4.81, "formation_energy_in_r2scan_ev": 3.95, "correction_included_in_hse06_ev": 0.13, "bonds_of_the_added_N": "Al at 1.84, Al at 1.86, Al at 1.92, Al at 2.05 Å", "N_atoms_that_moved_over_1.2_angstrom_and_may_have_moved_the_defect": 2, "new_bonds_between_anions": ["N60–N62 at 1.58 Å"], "unpaired_electrons_tried_in_either_method": [0, 2], "starts": {"HSE06": 2, "r²SCAN": 30}, "largest_force_ev_per_angstrom": 0.009, "relaxed_positions_of_atoms_that_moved_over_0.15_angstrom": {"Al2": [5.13, 9.74, 3.8], "Al8": [6.66, 2.8, 2.44], "Al14": [5.61, 9.56, 6.84], "Al16": [10.47, 10.06, 4.14], "Al26": [6.39, 1.57, 5.34], "Al32": [8.19, 0.25, 2.94], "Al42": [3.66, 1.69, 5.85], "N60": [4.3, 9.79, 5.46], "N61": [8.36, 3.71, 2.96], "N62": [4.72, 0.58, 4.87], "O66": [0.73, 9.78, 6.75], "O71": [3.08, 0.61, 7.18], "O77": [5.35, 7.67, 3.53], "O85": [6.96, 1.5, 3.57], "O88": [3.83, 9.91, 2.63], "O94": [9.79, 9.81, 2.51], "O97": [2.54, 3.99, 3.06], "O98": [6.57, 8.23, 5.98], "N113": [5.06, 2.87, 6.2]}}, {"charge": "−2", "unpaired_electrons": 1, "carriers": "on or beside the defect", "formation_energy_in_hse06_ev": 9.05, "formation_energy_in_r2scan_ev": 7.27, "correction_included_in_hse06_ev": 0.59, "bonds_of_the_added_N": "Al at 1.84, Al at 1.87, Al at 1.89, Al at 2.10 Å", "N_atoms_that_moved_over_1.2_angstrom_and_may_have_moved_the_defect": 2, "atoms_with_most_spin": [{"atom": "N62", "spin": 0.48, "from_the_added_atom_angstrom": 2.6, "bonds": "Al at 1.80, Al at 1.80, Al at 1.89 Å"}, {"atom": "N60", "spin": 0.43, "from_the_added_atom_angstrom": 4.3, "bonds": "Al at 1.85, Al at 1.87, Al at 1.94 Å"}], "unpaired_electrons_tried_in_either_method": [1], "starts": {"HSE06": 1, "r²SCAN": 27}, "largest_force_ev_per_angstrom": 0.008, "relaxed_positions_of_atoms_that_moved_over_0.15_angstrom": {"Al2": [5.09, 9.98, 3.88], "Al8": [6.77, 2.85, 2.46], "Al13": [2.45, 9.65, 6.03], "Al14": [5.61, 9.51, 6.78], "Al16": [10.53, 10.06, 4.19], "Al26": [6.42, 1.65, 5.3], "Al32": [8.26, 0.22, 2.93], "Al42": [3.71, 1.69, 5.79], "Al48": [4.1, 3.75, 2.25], "N55": [2.54, 7.85, 6.56], "N60": [4.29, 9.42, 5.46], "N61": [8.4, 3.79, 2.96], "N62": [4.81, 0.99, 4.55], "O66": [0.72, 9.83, 6.71], "O69": [5.55, 3.79, 3.39], "O71": [3.16, 0.57, 7.12], "O85": [7.2, 1.57, 3.55], "O88": [3.87, 9.87, 2.61], "O94": [9.83, 9.81, 2.56], "O97": [2.56, 3.95, 3.05], "O98": [6.67, 8.19, 6.01], "N113": [5.06, 2.91, 6.29]}}, {"charge": "−3", "unpaired_electrons": 0, "lowest_of_the_charges_tried_at_fermi_levels": "above 3.81 eV", "formation_energy_in_hse06_ev": 12.42, "formation_energy_in_r2scan_ev": 9.99, "correction_included_in_hse06_ev": 1.42, "bonds_of_the_added_N": "Al at 1.86, Al at 1.86, Al at 1.90, Al at 2.12 Å", "N_atoms_that_moved_over_1.2_angstrom_and_may_have_moved_the_defect": 3, "unpaired_electrons_tried_in_either_method": [0], "starts": {"HSE06": 2, "r²SCAN": 13}, "largest_force_ev_per_angstrom": 0.01, "relaxed_positions_of_atoms_that_moved_over_0.15_angstrom": {"Al2": [5.06, 9.98, 4.03], "Al7": [7.92, 5.27, 4.02], "Al8": [6.79, 2.87, 2.48], "Al13": [2.51, 9.57, 6.01], "Al14": [5.67, 9.43, 6.8], "Al16": [10.59, 10.07, 4.25], "Al23": [5.51, 7.04, 5.35], "Al26": [6.37, 1.65, 5.29], "Al27": [9.13, 2.59, 4.34], "Al31": [3.9, 7.63, 7.69], "Al32": [8.3, 0.19, 2.95], "Al33": [1.36, 7.52, 8.02], "Al42": [3.73, 1.7, 5.74], "Al48": [4.1, 3.73, 2.26], "N55": [2.41, 7.81, 6.57], "N57": [9.44, 8.81, 5.06], "N60": [4.42, 8.98, 5.49], "N61": [8.4, 3.84, 2.97], "N62": [4.82, 1.05, 4.5], "O66": [0.72, 9.86, 6.67], "O69": [5.56, 3.81, 3.39], "O71": [3.23, 0.47, 7.04], "O74": [9.49, 0.81, 4.42], "O77": [5.47, 7.37, 3.46], "O84": [4.64, 2.21, 1.62], "O85": [7.32, 1.6, 3.57], "O88": [3.9, 9.85, 2.66], "O90": [6.65, 5.45, 5.21], "O94": [9.88, 9.82, 2.59], "O95": [10.36, 3.36, 5.43], "O96": [9.36, 5.81, 4.92], "O97": [2.55, 3.93, 3.03], "O98": [6.82, 8.14, 6.08], "N113": [5.03, 2.95, 6.31]}}]}